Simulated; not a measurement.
{"formula": "NaLa6OsI12", "space_group": "R-3", "property": "altermagnetism and spin splitting", "method": {"name": "r²SCAN+rVV10", "program": "dft", "known_error": "Its classing of a given order agreed with a second analysis for all 137 antiferromagnets in our tests, so it is as sure as the calculated order and structure."}, "notes": ["In the calculated order, spins are opposed in all of the La–Os pairs at 2.87 Å and in none of the La–La pairs at 4.05 Å. The real crystal's pattern can be another.", "The values leave out spin–orbit coupling.", "The remaining notes are on the crystal's structure and ground state.", "With spin–orbit coupling a gap in r²SCAN+rVV10 is usually too narrow, so it needn't be nearer the real one than the gap without.", "r²SCAN+rVV10 can choose the wrong magnetic order, or give one to a crystal that really has none."], "caution": "The crystal's structure or ground state is in some doubt; see the notes after the results.", "structure": {"cell": {"a": 16.133, "c": 11}, "sites": [["Na", "3a", 0, 0, 0], ["La", "18f", 0.0455, 0.1621, 0.3481], ["Os", "3b", 0, 0, 0.5], ["I", "18f", 0.0196, 0.5883, 0.1653], ["I", "18f", 0.0515, 0.1829, 0.8368]], "relaxed_in": "r²SCAN+rVV10", "starting_structure": "a measured one from the Crystallography Open Database"}, "values": {"is_altermagnet": false, "largest_spin_moment_within_a_sphere_μB": 0.16}, "ground_state": {"method": "r²SCAN+rVV10", "program": "dft", "energy_above_hull_meV_per_atom": 0, "magnetic_order": "antiferromagnetic"}, "notes_on_the_results": {"notes": ["It isn't an altermagnet, since a translation takes one spin's atoms to the other's, which makes the two spins' bands the same at every k-point. None of the orders that were searched is one.", "The remaining notes are on the crystal's structure and ground state.", "The ground state's band edges weren't searched for again with spin–orbit coupling, so its gap with that may be too wide.", "Where a spin is spread over several atoms, as here, the gap in r²SCAN+rVV10 was typically about half of HSE06's in our tests."]}}